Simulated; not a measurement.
{"formula": "C6H8AgBrN2", "space_group": "P2_1/c", "property": "spin–orbit splittings at the band edges", "method": {"name": "r²SCAN with spin–orbit coupling", "program": "dft", "known_error": "In our tests on 11 semiconductors with no atom heavier than tellurium, r²SCAN's split-off energies were typically 5% under the measured ones (in Carrier and Wei, arXiv:cond-mat/0403409), while its gaps are usually too narrow, and its spin splittings have had only one test against measurement (Sakano et al., arXiv:1205.3005)."}, "notes": ["The bands, and so the gap, were made self-consistent with spin–orbit coupling, with no atom moved.", "The crystal has an inversion, which with time reversal keeps every level twofold, so no band's spins are split.", "Coordinates of k are in the reciprocal axes of the conventional cell.", "The remaining notes are on the crystal's structure and ground state.", "r²SCAN+rVV10 puts Cu's and Ag's filled d levels too high, so such a compound's gap is typically 0.6 to 1.1 eV too narrow, and can close."], "values": {"r²SCAN_gap_without_the_coupling_eV": 2.71, "r²SCAN_gap_with_the_coupling_eV": 2.69, "valence_top_at": "zone-boundary point k = (0.5, 0, 0)", "conduction_bottom_at": "zone-boundary point k = (0.5, 0, 0)", "valence_spin_splitting_meV": 0, "valence_spin_splitting_coefficient_α_eV_Å": 0, "conduction_spin_splitting_meV": 0, "conduction_spin_splitting_coefficient_α_eV_Å": 0}, "structure": {"cell": {"a": 6.285, "b": 7.149, "c": 17.444, "beta": 100.72}, "sites": [["Ag", "4e", 0.1026, 0.0498, 0.0832], ["C", "4e", 0.0104, 0.4956, 0.2487], ["C", "4e", 0.1252, 0.04, 0.6898], ["C", "4e", 0.2959, 0.0925, 0.8436], ["C", "4e", 0.3386, 0.1033, 0.7095], ["C", "4e", 0.4235, 0.1296, 0.7885], ["C", "4e", 0.4735, 0.1378, 0.6485], ["N", "4e", 0.092, 0.0301, 0.8246], ["N", "4e", 0.3479, 0.2185, 0.5767], ["H", "4e", 0.0486, 0.4835, 0.1296], ["H", "4e", 0.154, 0.0485, 0.2649], ["H", "4e", 0.2566, 0.1151, 0.5463], ["H", "4e", 0.3601, 0.1121, 0.9053], ["H", "4e", 0.3939, 0.7328, 0.8286], ["H", "4e", 0.4123, 0.6801, 0.692], ["H", "4e", 0.4531, -0.0042, 0.3644], ["H", "4e", 0.4565, 0.2557, 0.5425], ["Br", "4e", 0.2208, 0.765, 0.516]], "relaxed_in": "r²SCAN+rVV10", "starting_structure": "a measured one from the Crystallography Open Database"}, "ground_state": {"method": "r²SCAN+rVV10", "program": "dft", "energy_above_hull_meV_per_atom": 191, "magnetic_order": "none"}, "notes_on_the_results": {"notes": ["Without the coupling, neither edge is a threefold level that lies clear of the other bands, so no split-off energy is given.", "The remaining notes are on the crystal's structure and ground state.", "Its volume ends 6% smaller than in the measured structure from which it began. The calculation leaves out thermal and zero-point expansion."]}, "run_times": {"this_property": ["r²SCAN single point, 2 runs (72 atoms): 13 s (12 k-points) and 20 s (60 k-points) on 16 vCPUs (AMD EPYC).", "r²SCAN single point with band energies, 2 runs (72 atoms, 12 k-points): 8 s (bands at 5 k-points) and 26 s (bands at 58 k-points) on 16 vCPUs (AMD EPYC).", "r²SCAN+SOC single point with band energies (72 atoms, 12 k-points, with a search for the band edges over many further k-points): 38 s on 16 vCPUs (AMD EPYC).", "Together these used 28 vCPU-minutes."]}}